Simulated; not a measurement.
{"formula": "HgZnTe2", "space_group": "P-4m2", "property": "point defect", "of": {"defect": "interstitial H"}, "method": {"name": "HSE06 supercell at one k-point, with the atoms held where r²SCAN+rVV10 left them after a search in PBEsol, and corrected for its size", "program": "VASP 6.6.1, with our DFT code for the band gap and the permittivities, and pydefect 0.10.1 for the correction", "known_error": "Hydrogen's levels were 0.09 eV from measured ones on average in eight semiconductors."}, "notes": ["Charges from +1 to −1 were calculated, in a supercell of 48 atoms whose images lie 11.8 Å apart. There, at one mean-value k-point, away from Γ, VASP relaxed ten defect structures with PBEsol, and then, with r²SCAN+rVV10, the best at each charge that the defect held. A relaxation stops, often at its first step in the second functional, once it is predicted to gain under 4 meV more in the first or 8 meV in the second, and that gain is counted. One that runs out of steps may have up to 50 meV left. The size correction (after Kumagai and Oba) uses a static permittivity of 14.2 to 17.1 by axis. Across a direct gap of only 0.54 eV that permittivity may be too large, and so the correction too small.", "Only its likeliest places were calculated, so a lower one may have been missed. Only the nearest neighbours are listed, so longer bonds may be left out.", "A shallow level's depth isn't the hybrid's own, since the model takes its mass and permittivity from the study in r²SCAN.", "The remaining notes are on the crystal's structure and ground state.", "The ground state's two gaps alone don't show whether spin–orbit coupling has inverted the bands.", "Without spin–orbit coupling, a narrow gap in r²SCAN+rVV10 of a compound of Sb, Te, Hg or Tl can be too wide as well as too narrow.", "With spin–orbit coupling a gap in r²SCAN+rVV10 is usually too narrow, unless the bands are inverted, so it needn't be nearer the real one than the gap without."], "structure": {"cell": {"a": 4.439, "c": 6.341}, "sites": [["Hg", "1a", 0, 0, 0], ["Zn", "1c", 0.5, 0.5, 0.5], ["Te", "2g", 0, 0.5, 0.2717]], "relaxed_in": "r²SCAN+rVV10", "starting_structure": "a calculated one from the Materials Project"}, "values": {"host_band_gap_eV": 0.97, "stable_charges": [1, 0], "transition_levels": [{"charges": "+1/0", "above_valence_band_eV": 0.97, "below_conduction_band_eV": 0.0, "kind": "shallow donor"}]}, "ground_state": {"method": "r²SCAN+rVV10", "program": "our DFT code", "energy_above_hull_meV_per_atom": 11, "magnetic_order": "none"}, "notes_on_the_results": {"notes": ["VASP then ran HSE06 on three of the defect's structures and on the perfect cell, with the atoms held. Those are the states that were stable in r²SCAN or might become so, and the hybrid hasn't tested any other charge. The valence-band top is the perfect cell's highest level, moved by r²SCAN's step from its k-point to the true top, and the gap of 1.0 eV is HSE06's by our DFT code. These values leave out spin–orbit coupling, which narrows the ground state's gap by 0.25 eV.", "As the Fermi level rises through the gap, the defect's charge goes from +1 to 0. (+1/0) is shallow: no deeper state of its electron was found, and a hydrogen-like model with a calculated band mass of 0.075 free-electron masses binds it by under 0.01 eV. No negative state was found to be stable in the gap (though the crossing (+1/−1) lies only 0.07 eV inside the conduction band).", "Counting from the valence-band top, the study from r²SCAN+rVV10's energies, in the same gap, has (+1/−1) at 0.87 eV.", "At a charge of +1, it has 1 Te at 1.69 Å, and one Hg atom has moved 0.8 Å away from it.", "The remaining notes are on the crystal's structure and ground state.", "Another structure of this formula, one built by analogy in space group I-42d, lies 8 meV per atom below the crystal."]}, "run_times": {"this_property": ["Our DFT code, r²SCAN single point, 2 runs (4 atoms): 7 s (72 k-points) and 8 s (294 k-points) on 4 vCPUs (AMD EPYC).", "Our DFT code, r²SCAN single point with band energies, 2 runs (4 atoms, 245 k-points): 7 s (bands at 3 k-points) and 15 s (bands at 100 k-points) on 4 vCPUs (AMD EPYC).", "Our DFT code, HSE06 single point (4 atoms, 108 k-points): 26 s on 16 vCPUs (Intel Xeon).", "Our DFT code, r²SCAN single point with band energies (4 atoms, 245 k-points, bands at 4 k-points): 8 s on 4 vCPUs (Intel Xeon).", "Our DFT code, r²SCAN DFPT Γ-point phonons, permittivity and Born charges with their ground state (4 atoms, 294 k-points, further k-points of its own for the field's response): 88 s on 16 vCPUs (Intel Xeon).", "pydefect, finite-size charge corrections, 16 runs: 2 to 4 s each on 4 vCPUs, summing to 47 s.", "Its runs, timed or not, include those on the perfect crystal, and the semilocal search for the defect's structures."]}}